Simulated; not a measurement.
{"formula": "LiTi3N4", "space_group": "Cmmm", "property": "relaxed structure and formation energy", "method": {"name": "r²SCAN", "program": "dft", "known_error": "On compounds other than oxides and halides in our tests, it missed measured formation enthalpies by 0.06 eV per atom and volumes by 1.6% on average. Its competing phases and elements may have used any of our builds. Put on one zero, their energies agreed within 0.13 meV per atom in nine of ten, but about one magnetic run in fifty ended in another state."}, "notes": ["A learned potential took the relaxation's first steps, and DFT finished it. No distortion of lower symmetry was looked for, except any that an order of spins or orbitals brings, so the crystal may be unstable against one.", "The hull is built from a list of measured and predicted phases of these elements, in the same method. Most of those were relaxed by a learned potential and then loosely by DFT, which in a few left the potential's cell as it was.", "In our tests the cohesive energies of 22 transition metals missed by 0.4 eV per atom on average, and a compound carries its elements' errors in proportion.", "The states at the Fermi level are averaged over about 0.1 eV.", "A label such as Ti1 counts that element's sites, in the structure's order.", "The formation energy is relative to bcc Li, ω-Ti (lower in r²SCAN than its usual form) and N₂ molecules."], "caution": "Some of these results are doubtful; see the notes after them.", "values": {"formation_energy_eV_per_atom": -1.718, "energy_above_hull_meV_per_atom": 17, "cohesive_energy_eV_per_atom": 6.07, "band_gap_eV": 0.0, "states_at_fermi_level_per_eV_per_atom": 0.18, "unenhanced_sommerfeld_coefficient_mJ_per_K2_per_mol_of_atoms": 0.42, "density_g_per_cm3": 4.63, "volume_Å3_per_atom": 9.27, "magnetic_order": "none", "dimensions_of_bonding": 3, "is_polar": false, "nearest_neighbours_Å": {"Ti–N": 2.05, "Li–N": 2.1}, "neighbours": {"Li": "6 N (2 at 2.10 and 4 at 2.17 Å) [LiN₆ octahedron, angles 86 to 94°]", "Ti1": "6 N (4 at 2.05 and 2 at 2.06 Å), 10 Ti (8 at 2.96 and 2 at 2.98 Å) and 2 Li at 2.99 Å [TiN₆ octahedron, angles 87 to 93°]", "Ti2": "6 N (2 at 2.08 and 4 at 2.11 Å), 4 Li at 2.96 Å and 8 Ti (4 at 2.96, 2 at 2.98 and 2 at 2.99 Å) [TiN₆ octahedron]", "N1": "4 Ti (2 at 2.05 and 2 at 2.08 Å) and 2 Li at 2.17 Å", "N2": "5 Ti (1 at 2.06 and 4 at 2.11 Å) and 1 Li at 2.10 Å"}, "shortest_distances_of_other_pairs_Å": {"Li–Li": 2.98}, "lowest_mixture_of_other_formulas": [{"formula": "LiTi5N6", "space_group": "C2/m", "share_of_atoms": 0.5, "formation_energy_eV_per_atom": -1.83, "structure_is_from": "Alexandria"}, {"formula": "LiTi2N3", "space_group": "Immm", "share_of_atoms": 0.5, "formation_energy_eV_per_atom": -1.615, "structure_is_from": "OQMD"}], "energy_above_that_mixture_meV_per_atom": 5}, "structure": {"cell": {"a": 5.987, "b": 8.313, "c": 2.979}, "sites": [["Li", "2a", 0, 0, 0], ["Ti", "2b", 0.5, 0, 0], ["Ti", "4f", 0.25, 0.25, 0.5], ["N", "4h", 0.2647, 0, 0.5], ["N", "4i", 0, 0.2528, 0]], "relaxed_in": "r²SCAN", "before_relaxation": {"source": "a calculated one from the Alexandria database", "space_group": "Cmmm", "cell": {"a": 6.014, "b": 8.363, "c": 2.993}, "sites": [["Li", "2a", 0, 0, 0], ["Ti", "2b", 0.5, 0, 0], ["Ti", "4f", 0.25, 0.25, 0.5], ["N", "4h", 0.2642, 0, 0.5], ["N", "4i", 0, 0.252, 0]]}}, "notes_on_the_results": {"notes": ["Through its 6 N, Li shares edges with 2 Li and 10 Ti, and corners with 6 Ti. Through its 6 N, Ti1 shares edges with 2 Li and 10 Ti, and corners with 6 Li. Through its 6 N, Ti2 shares edges with 4 Li and 8 Ti, and corners with 6 Ti (Ti–N–Ti 175 to 179°).", "The crystal lies 17 meV per atom above another structure of this formula, one from our own calculations in space group C2/m. That structure has a formation energy of −1.734 eV per atom and 9.3 Å³ per atom, and is listed with 8 atoms in its primitive cell. On its own mesh of k-points, that structure's gap is zero in r²SCAN.", "The relaxed crystal is itself among the listed phases, one from Alexandria.", "No lower state came from starting with parallel spins."]}, "run_times": {"relaxation_and_ground_state": ["The learned potential PET-MAD, first guess at the structure, which DFT may not use (8 atoms): 10 s on 4 vCPUs (AMD EPYC).", "r²SCAN single point, 5 runs (8 atoms): from 4 s (120 k-points, spin-polarised) to 10 s (432 k-points, spin-polarised, light settings) on 4 vCPUs, summing to 37 s.", "r²SCAN relaxation (8 atoms, 540 k-points, 5 steps): 18 s on 4 vCPUs (Intel Xeon Platinum 8259CL).", "r²SCAN single point with band energies (8 atoms, 600 k-points, bands at 454 k-points): 40 s on 4 vCPUs (AMD EPYC 7R43).", "Together these used 7.0 vCPU-minutes."]}}